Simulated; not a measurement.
{"material": "amorphous SiO₂/largely crystalline HfO₂ with an oxide layer of 75% Sm and 25% Rb", "family": "dipole layers between amorphous silica and largely crystalline hafnia", "design": {"dopant": "Rb", "codopant": "Sm", "share": 75}, "added_cations_1e14_per_cm2": {"Rb": 1.81, "Sm": 5.44}, "method": "Learned potentials made this structure. NEP89 quenched the two films, and PET-MAD relaxed them, and then, with every mass set to 25 u, melted the middle of the stack at 5000 K, held it at 3200 K for 4.5 ps, cooled it to 1400 K in 9 ps and then to 100 K, and relaxed it. r²SCAN in our DFT code at 500 eV (PAW, Γ point, dipole correction) then relaxed it for up to 12 steps, towards 0.12 eV/Å. Atoms tagged 0 stayed where the potentials put them, and those tagged 2 moved as one body. The undoped stacks' and crystalline oxides' values were calculated beforehand in our DFT code, with the same PAW files. A threshold shift is the vacuum step of a blank, which is the same stack with a layer of HfO₂, less this stack's. The learned potential is poor for open 4f shells, so it melted Y in place of Sm, and only the DFT relaxation tells the two apart. There Sm is trivalent, with its 4f electrons held in the core, so their levels are left out of the gap.", "check_against_measurements": "This method missed its check: for six elements, differences between mean shifts were 0.32 V off, where 0.25 was allowed and predicting no change gives 0.44. That supports a large change's direction, and not its size. The other quantities are unchecked. No measured shift was compared for Rb. No measured shift was compared for Sm.", "limits": "There is no silicon channel, gate metal or fixed charge, and the layer was put at the interface by hand. The potentials have no explicit long-range electrostatics. PET-MAD's energies favour large dipoles more than r²SCAN's do, so it probably exaggerates differences between layers. The slab's free faces can set its gap. The melt's height is fixed by an assumed volume for each oxide, which the added thickness mostly repeats.", "note": "This is one small glass. Its step scatters from glass to glass by 0.6 to 1.2 V, depending on the layer, so only the mean of many is a prediction. A state's shares are as our DFT code divides it among the atoms, and another division would give other shares.", "caution": "Some of these results are doubtful; see the notes after them.", "zero_of_the_shifts": "The blank only adds HfO₂ to HfO₂, which should shift nothing, yet its vacuum step lies 0.26 ± 0.05 V from that of the stack with no layer, for an unknown cause. So the zero of these shifts is unsure by about that much, and those from the blank were mostly more negative than the measured ones.", "threshold_shift_of_all_cells_V": {"mean": -0.799, "standard_error": 0.088, "cells": 126, "mean_from_the_stack_with_no_layer": -0.53}, "r2SCAN": {"vacuum_step_hafnia_less_silica_eV": 0.057, "slab_gap_eV": 3.551, "highest_filled_state_shares": {"O": 0.95, "Si": 0.0, "Hf": 0.05, "Sm": 0.0, "Rb": 0.0}, "lowest_empty_state_shares": {"O": 0.62, "Si": 0.33, "Hf": 0.01, "Sm": 0.02, "Rb": 0.03}, "threshold_shift_V": -0.805, "largest_force_left_eV_per_angstrom": 0.185, "dopants": {"Rb": {"effective_coordination_number": 8.42, "oxygen_bond_angstrom": 3.241, "share_of_its_oxygens_on_Si": 0.89, "share_of_its_oxygens_on_Hf": 0.16}, "Sm": {"effective_coordination_number": 4.97, "oxygen_bond_angstrom": 2.286, "share_of_its_oxygens_on_Si": 0.46, "share_of_its_oxygens_on_Hf": 0.67}}, "Si_O_Si_bridges": 43, "oxygens_on_one_Si": 10, "O_O_bonds": 0}, "structure_from_the_learned_potentials": {"cell_angstrom": [10.5, 10.5, 29.0], "elements": "O Si Si O Si Si O O O O O O O O Si Si O Si O O Si O Si O O O O O O O O O Si Si Si Si O Si O O O O O O O O O Si Si Si O O Si O Si Si Si O O Si O Si O O O O O O O O Si O O O O Hf O Hf Hf O O Hf O O Hf O O O O O O O O O Hf O O O O Hf Hf O Hf Hf Hf O O Hf O Hf O O Hf Hf Hf O Hf O Hf Hf O Hf O O O O O O O O O O O O Hf O O Hf O O Hf Hf O O Sm Sm O O Sm O O Sm O Rb Rb O O O O Sm O Sm", "tags": "001111010100100111101010100001111000001110011111100001000101111000001001212112212111211222221112121212211222212222211212111111122121111222211212111111111111111111", "positions_angstrom": [[3.792, 8.636, 7.672], [7.759, 6.128, 5.939], [9.19, 1.108, 9.542], [5.852, 0.655, 14.892], [0.152, 8.706, 8.993], [2.558, 8.944, 11.004], [2.529, 9.743, 5.743], [4.063, 4.83, 9.817], [0.84, 8.974, 7.546], [9.699, 7.398, 8.94], [9.82, 1.981, 8.074], [0.315, 0.647, 6.054], [1.294, 8.373, 10.104], [5.934, 2.507, 5.648], [5.158, 8.145, 8.413], [7.0, 1.757, 14.605], [9.491, 3.574, 12.964], [3.2, 1.01, 9.119], [6.3, 3.17, 14.09], [5.305, 6.587, 8.031], [1.025, 2.036, 14.915], [7.894, 6.068, 7.55], [5.739, 4.177, 12.877], [7.062, 10.428, 5.603], [7.563, 0.987, 9.968], [6.581, 5.103, 5.491], [7.075, 1.338, 7.8], [5.059, 8.904, 5.365], [7.426, 7.683, 5.53], [3.697, 7.742, 11.248], [5.836, 8.668, 12.625], [5.46, 8.693, 9.887], [7.753, 5.693, 11.368], [0.003, 4.905, 6.078], [1.467, 10.311, 6.827], [2.9, 5.617, 5.872], [6.392, 8.9, 7.67], [5.436, 4.038, 5.956], [5.779, 2.779, 10.014], [6.475, 6.691, 11.014], [9.713, 1.656, 11.062], [0.161, 3.307, 5.924], [8.515, 2.015, 5.752], [8.762, 6.275, 12.477], [0.254, 1.729, 16.312], [2.005, 9.364, 12.427], [3.068, 2.385, 10.062], [9.452, 2.016, 12.719], [6.19, 1.526, 9.095], [7.073, 1.446, 6.182], [10.377, 5.223, 7.676], [4.625, 1.343, 8.38], [3.629, 8.592, 6.036], [8.636, 5.275, 9.96], [6.535, 8.962, 6.031], [9.963, 1.967, 6.454], [4.356, 5.309, 8.295], [4.459, 3.512, 12.076], [9.2, 5.596, 5.356], [4.336, 3.351, 10.48], [3.126, 10.242, 10.128], [5.371, 7.89, 11.318], [9.803, 10.076, 9.406], [1.372, 5.433, 5.404], [4.016, 4.548, 5.285], [2.956, 5.472, 7.497], [5.168, 4.098, 7.571], [2.117, 0.875, 7.901], [2.429, 1.194, 14.996], [3.246, 7.139, 5.464], [9.157, 5.873, 8.529], [8.093, 1.297, 13.399], [4.199, 7.455, 23.715], [5.307, 5.489, 13.647], [0.702, 10.269, 23.67], [4.142, 8.06, 17.577], [4.112, 9.178, 20.142], [0.701, 3.65, 22.18], [4.202, 8.901, 22.193], [3.88, 3.705, 15.916], [5.953, 5.064, 21.699], [2.486, 5.126, 19.552], [6.399, 1.256, 18.708], [0.446, 8.983, 15.645], [4.2, 3.649, 22.183], [1.136, 3.636, 14.734], [6.14, 8.428, 18.239], [5.953, 10.314, 21.709], [0.7, 5.015, 23.656], [7.698, 10.269, 23.67], [7.703, 5.016, 23.656], [2.451, 5.063, 21.7], [0.731, 3.837, 20.04], [7.798, 8.836, 15.858], [2.399, 10.216, 19.429], [7.698, 2.211, 23.711], [9.469, 3.808, 18.062], [7.698, 7.456, 23.714], [6.162, 4.041, 17.782], [5.95, 6.311, 23.285], [7.584, 7.287, 17.213], [4.199, 2.209, 23.714], [0.701, 8.903, 22.196], [0.603, 2.414, 18.425], [5.905, 9.998, 19.479], [2.451, 2.535, 21.898], [9.451, 7.788, 21.904], [7.701, 8.902, 22.194], [9.449, 10.315, 21.714], [5.845, 5.046, 19.54], [5.95, 7.788, 21.902], [2.45, 10.316, 21.711], [9.45, 6.31, 23.286], [9.449, 1.068, 23.295], [2.45, 6.311, 23.285], [0.764, 9.059, 20.146], [7.657, 2.675, 18.183], [0.701, 2.211, 23.71], [9.626, 10.137, 19.646], [5.95, 1.064, 23.292], [5.59, 7.053, 16.299], [9.505, 5.352, 19.325], [7.514, 6.196, 19.123], [4.341, 10.215, 17.999], [0.892, 6.326, 19.144], [0.57, 6.099, 15.598], [4.158, 3.919, 20.07], [9.45, 2.536, 21.9], [4.205, 10.267, 23.667], [2.402, 1.388, 18.1], [4.202, 5.015, 23.656], [4.214, 6.292, 18.997], [7.772, 9.371, 20.091], [9.18, 1.195, 18.334], [0.694, 7.554, 17.201], [9.451, 5.063, 21.698], [5.949, 2.536, 21.899], [7.699, 3.65, 22.181], [2.451, 7.789, 21.903], [0.711, 1.009, 19.831], [2.219, 4.821, 16.071], [2.45, 1.066, 23.293], [7.608, 3.718, 19.998], [0.701, 7.455, 23.714], [9.445, 5.248, 14.44], [5.872, 8.873, 14.787], [0.173, 1.328, 13.644], [7.77, 2.035, 16.014], [9.326, 10.423, 16.346], [2.755, 6.64, 16.743], [1.907, 4.062, 17.838], [5.73, 4.945, 15.743], [7.811, 5.745, 15.748], [0.911, 4.451, 10.928], [8.802, 9.074, 12.116], [9.45, 6.588, 17.669], [9.759, 9.073, 17.939], [3.91, 9.07, 15.643], [6.99, 4.339, 11.853], [4.013, 1.397, 16.634], [2.193, 8.758, 18.034], [2.147, 9.556, 14.537]]}, "structure_after_r2SCAN": {"cell_angstrom": [10.5, 10.5, 29.0], "elements": "O Si Si O Si Si O O O O O O O O Si Si O Si O O Si O Si O O O O O O O O O Si Si Si Si O Si O O O O O O O O O Si Si Si O O Si O Si Si Si O O Si O Si O O O O O O O O Si O O O O Hf O Hf Hf O O Hf O O Hf O O O O O O O O O Hf O O O O Hf Hf O Hf Hf Hf O O Hf O Hf O O Hf Hf Hf O Hf O Hf Hf O Hf O O O O O O O O O O O O Hf O O Hf O O Hf Hf O O Sm Sm O O Sm O O Sm O Rb Rb O O O O Sm O Sm", "tags": "001111010100100111101010100001111000001110011111100001000101111000001001212112212111211222221112121212211222212222211212111111122121111222211212111111111111111111", "positions_angstrom": [[3.792, 8.636, 7.672], [7.759, 6.128, 5.939], [9.196, 1.118, 9.499], [5.927, 1.472, 14.832], [0.122, 8.709, 8.973], [2.536, 8.934, 10.917], [2.529, 9.743, 5.743], [4.054, 4.817, 9.796], [0.84, 8.974, 7.546], [9.665, 7.42, 8.886], [9.82, 1.981, 8.074], [0.315, 0.647, 6.054], [1.278, 8.305, 10.049], [5.934, 2.507, 5.648], [5.158, 8.145, 8.413], [7.054, 2.487, 14.341], [9.413, 3.9, 12.587], [3.196, 1.012, 9.101], [6.294, 3.851, 13.856], [5.305, 6.587, 8.031], [1.119, 2.757, 14.571], [7.894, 6.068, 7.55], [5.574, 4.553, 12.55], [7.062, 10.428, 5.603], [7.578, 0.99, 9.951], [6.581, 5.103, 5.491], [7.075, 1.338, 7.8], [5.059, 8.904, 5.365], [7.426, 7.683, 5.53], [3.661, 7.743, 11.168], [5.776, 8.915, 12.437], [5.35, 8.815, 9.835], [7.718, 5.848, 11.239], [0.003, 4.905, 6.078], [1.467, 10.311, 6.827], [2.9, 5.617, 5.872], [6.392, 8.9, 7.67], [5.436, 4.038, 5.956], [5.707, 2.679, 10.084], [6.539, 6.917, 10.798], [9.745, 1.747, 10.941], [0.161, 3.307, 5.924], [8.515, 2.015, 5.752], [8.598, 6.432, 12.44], [0.302, 2.542, 15.954], [1.912, 9.399, 12.292], [3.011, 2.37, 10.036], [9.463, 2.343, 12.472], [6.187, 1.492, 9.11], [7.073, 1.446, 6.182], [10.377, 5.223, 7.676], [4.625, 1.343, 8.38], [3.629, 8.592, 6.036], [8.685, 5.321, 9.958], [6.535, 8.962, 6.031], [9.963, 1.967, 6.454], [4.356, 5.309, 8.295], [4.339, 3.603, 12.035], [9.2, 5.596, 5.356], [4.265, 3.325, 10.452], [3.091, 10.24, 10.081], [5.349, 7.972, 11.251], [9.815, 10.086, 9.399], [1.372, 5.433, 5.404], [4.016, 4.548, 5.285], [2.956, 5.472, 7.497], [5.168, 4.098, 7.571], [2.117, 0.875, 7.901], [2.551, 2.032, 14.681], [3.246, 7.139, 5.464], [9.157, 5.873, 8.529], [8.095, 1.716, 13.261], [4.056, 8.135, 23.229], [5.108, 5.986, 13.024], [0.558, 10.949, 23.184], [3.996, 8.83, 17.185], [3.982, 9.78, 19.654], [0.558, 4.329, 21.694], [4.058, 9.581, 21.707], [3.658, 4.532, 15.412], [5.81, 5.744, 21.212], [2.372, 5.843, 19.1], [6.276, 1.948, 18.075], [0.325, 9.607, 15.146], [4.057, 4.328, 21.696], [1.071, 4.336, 14.22], [5.99, 9.203, 17.792], [5.81, 10.994, 21.222], [0.557, 5.695, 23.169], [7.555, 10.949, 23.183], [7.56, 5.696, 23.169], [2.308, 5.743, 21.213], [0.554, 4.585, 19.573], [7.828, 9.454, 15.49], [2.282, 10.943, 19.001], [7.555, 2.891, 23.225], [9.361, 4.617, 17.548], [7.555, 8.136, 23.228], [5.878, 4.564, 17.296], [5.806, 6.991, 22.799], [7.425, 7.97, 16.864], [4.055, 2.889, 23.227], [0.558, 9.583, 21.709], [0.512, 3.143, 18.025], [5.767, 10.74, 19.03], [2.308, 3.214, 21.412], [9.308, 8.468, 21.417], [7.557, 9.582, 21.708], [9.306, 10.995, 21.227], [5.676, 5.659, 19.057], [5.806, 8.468, 21.416], [2.307, 10.995, 21.225], [9.306, 6.99, 22.799], [9.306, 1.748, 22.808], [2.307, 6.991, 22.799], [0.622, 9.761, 19.672], [7.579, 3.42, 17.719], [0.557, 2.891, 23.224], [9.512, 10.879, 19.179], [5.807, 1.744, 22.806], [5.47, 7.863, 15.887], [9.418, 6.076, 18.908], [7.298, 6.83, 18.665], [4.152, 10.989, 17.672], [0.809, 7.038, 18.679], [0.288, 6.696, 15.317], [3.999, 4.558, 19.584], [9.306, 3.216, 21.413], [4.061, 10.947, 23.181], [2.336, 2.207, 17.822], [4.058, 5.695, 23.169], [4.093, 6.929, 18.486], [7.648, 10.094, 19.58], [9.065, 1.973, 17.896], [0.545, 8.309, 16.794], [9.308, 5.743, 21.212], [5.805, 3.216, 21.413], [7.556, 4.33, 21.694], [2.308, 8.469, 21.417], [0.57, 1.733, 19.42], [2.016, 5.608, 15.657], [2.307, 1.746, 22.807], [7.466, 4.373, 19.508], [0.557, 8.135, 23.228], [9.22, 5.355, 14.458], [5.872, 9.689, 14.465], [0.233, 1.799, 13.457], [7.98, 3.022, 15.552], [9.276, 11.197, 15.81], [2.618, 7.412, 16.225], [1.817, 4.788, 17.41], [5.475, 5.785, 15.277], [7.627, 6.369, 15.584], [1.128, 5.251, 11.3], [9.316, 9.045, 12.543], [9.303, 7.464, 17.415], [9.811, 9.92, 17.456], [3.881, 9.801, 15.347], [6.795, 4.536, 11.499], [4.157, 2.456, 16.533], [2.056, 9.52, 17.554], [2.129, 10.335, 14.237]]}, "notes_on_the_results": {"known_limit": "Where our DFT code holds a lanthanide's 4f shell in the core, it uses pslibrary's PAW files with an added f projector. That projector was set by agreement with VASP, so a repeat in VASP isn't wholly independent. "}, "run_times": ["melt and quench of 2 cells with the learned potential PET-MAD, 64 runs (162 atoms): 2,104 to 6,999 s each on 4 vCPUs (AMD EPYC, Intel Xeon).", "r²SCAN relaxation in our DFT code, 127 runs (162 atoms): 196 to 1,359 s each on 16 vCPUs (AMD EPYC, Intel Xeon).", "HSE06 single point in our DFT code, 4 runs (162 atoms): 490 to 1,117 s each on 16 vCPUs (AMD EPYC, Intel Xeon)."]}